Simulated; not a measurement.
{"formula": "C", "space_group": "R-3m", "property": "vacancy", "of": {"defect": "C vacancy", "charge": 0}, "method": {"name": "r²SCAN+rVV10 supercell, relaxed in a fixed cell", "program": "dft", "known_error": "In 25 pure metals the vacancy's energy was 0.3 eV from the measured one on average and up to 1.1 eV off; no alloy or metallic compound was checked, and of magnetic compounds only two oxides, whose O vacancies were 0.3 and 0.9 eV too high."}, "notes": ["An element's sites are numbered in the order in which the structure lists them."], "caution": "The crystal's structure or ground state is in some doubt; see the notes after the results.", "values": {"formation_energy_with_its_atom_put_in_its_element_eV": null, "element_as": null, "change_of_net_moment_muB": null}, "structure": {"cell": {"a": 2.455, "c": 20.621}, "sites": [["C", "6c", 0, 0, 0.0811], ["C", "6c", 0, 0, 0.2523]], "relaxed_in": "r²SCAN+rVV10", "starting_structure": "a calculated one from the Materials Project"}, "ground_state": {"method": "r²SCAN+rVV10", "program": "dft", "energy_above_hull_meV_per_atom": 6, "magnetic_order": "none"}, "notes_on_the_results": {"notes": ["Its energy isn't settled. Of the 44 atoms over 5.0 Å away, it moves 19 by more than the 0.5 Å that is allowed. The largest such move is C's 1.46 Å, so the supercell may be too small for it, or the crystal unstable. With the atom put back, the supercell doesn't return to the crystal's state, but stays 21.62 eV above it. In a supercell of 100 atoms that repeats every 10.2 Å, the calculation gave 7.25 eV for the vacancy on C1, against graphite (space group P6_3/mmc). Relaxed again without the vacancy, the supercell stays 21.62 eV above the undistorted crystal, so the vacancy is set against the undistorted one, with only 0.05 eV taken off for that. The cell's net moment changed by 1.87 μB. A lone vacancy's energy in this crystal may be very different, so nothing here counts as a value. A learned potential (PET-OMat) gave DFT its first guess.", "The remaining notes are on the crystal's structure and ground state.", "The crystal's relaxation moved far from the starting structure.", "Another structure of this formula, a measured one (COD 1200018) in space group R-3m too but with its atoms arranged differently, lies 6 meV per atom below the crystal.", "The ground state's bands, in r²SCAN+rVV10, touch or overlap only slightly, and that functional can close a real gap."]}, "run_times": {"this_property": ["The learned potential PET-OMat, relaxations of a supercell with a vacancy (99 atoms, 2 defect positions): 1.9 min on 16 vCPUs (AMD EPYC).", "r²SCAN+rVV10 relaxation in a fixed cell, 9 runs (18 k-points): from 1.9 min (99 atoms, 15 steps) to 5.2 min (100 atoms, 52 steps) on 16 vCPUs (AMD EPYC), summing to 27 min.", "r²SCAN+rVV10 single point, 13 runs: from 61 s (99 atoms, 18 k-points, spin-polarised) to 2.8 min (99 atoms, 48 k-points, spin-polarised) on 16 vCPUs (AMD EPYC), summing to 19 min.", "r²SCAN+rVV10 single point, 2 runs (4 atoms): 6 s (450 k-points) and 10 s (1,200 k-points) on 4 vCPUs (AMD EPYC).", "Together these used 13 vCPU-hours.", "Its runs, timed or not, include those on the perfect crystal, but not any shared ones behind its element's energy."]}}